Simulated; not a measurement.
{"formula": "Bi2TeSeI2", "space_group": "Pm", "property": "spin–orbit splittings at the band edges", "method": {"name": "r²SCAN with spin–orbit coupling", "program": "dft", "known_error": "In our tests on 11 semiconductors with no atom heavier than tellurium, r²SCAN's split-off energies were typically 5% under the measured ones (in Carrier and Wei, arXiv:cond-mat/0403409), while its gaps are usually too narrow, and its spin splittings have had only one test against measurement (Sakano et al., arXiv:1205.3005)."}, "notes": ["The bands, and so the gap, were made self-consistent with spin–orbit coupling, with no atom moved.", "Coordinates of k are in the reciprocal axes of the conventional cell.", "The remaining notes are on the crystal's structure and ground state.", "Without spin–orbit coupling, the gap in r²SCAN+rVV10 of a compound of Pb, Bi or Po can be far wider than the real one, as it is in PbTe and Bi₂Te₃.", "With spin–orbit coupling a gap in r²SCAN+rVV10 is usually too narrow, so it needn't be nearer the real one than the gap without."], "values": {"r²SCAN_gap_without_the_coupling_eV": 1.55, "r²SCAN_gap_with_the_coupling_eV": 0.62, "valence_top_at": "near k = (0.08, 0.04, −0.37)", "conduction_bottom_at": "near k = (0.5, 0.01, 0)", "valence_spin_splitting_meV": 61, "conduction_spin_splitting_meV": 20, "conduction_spin_splitting_coefficient_α_eV_Å": 0.66}, "structure": {"cell": {"a": 6.876, "b": 4.287, "c": 7.598, "beta": 90.78}, "sites": [["Bi", "1a", 0, 0, 0], ["Bi", "1b", 0.0327, 0.5, 0.4473], ["Te", "1a", 0.2937, 0, 0.2986], ["Se", "1b", 0.7816, 0.5, 0.1493], ["I", "1a", 0.7398, 0, 0.6328], ["I", "1b", 0.2891, 0.5, 0.8162]], "relaxed_in": "r²SCAN+rVV10", "starting_structure": "a calculated one from the Open Quantum Materials Database"}, "ground_state": {"method": "r²SCAN+rVV10", "program": "dft", "energy_above_hull_meV_per_atom": 12, "magnetic_order": "none"}, "notes_on_the_results": {"notes": ["Without the coupling, the conduction edge at the zone-boundary point k = (0.5, 0, 0) has three levels within 829 meV. With it, the second pair of levels there lies 1.54 eV higher than the first, and the third 1.76 eV higher. The closest fit to one threefold level has a split-off energy of 1.52 eV. That doesn't count as a value, since levels so far apart may be unrelated, and fit by chance.", "Without the coupling, the valence edge isn't a threefold level that lies clear of the other bands, so it gets no split-off energy.", "Spins at the valence edge: the band's two branches lie 61 meV apart. The edge lies 0.143 Å⁻¹ from the zone-boundary point k = (0, 0, 0.5), where time reversal makes them meet, and 72 meV higher than the band there. That is more than the splitting, so the edge has been moved by something else, and no linear coefficient describes it. Close to that point the band's branches part by 2αk, with α of 0.86 eV Å along [0 1 0], 0.23 roughly along [0 0 1], and next to nothing at right angles to both, which doesn't count as the edge's.", "Spins at the conduction edge: the band's two branches lie 20 meV apart. The edge lies 0.015 Å⁻¹ from the zone-boundary point k = (0.5, 0, 0), where time reversal makes them meet, and 3.7 meV lower than the band there. Near that point they part by 2αk, with a linear coefficient α of 0.66 eV Å along [0 1 0], 0.40 along [0 0 1], and next to nothing at right angles to both. The spins circle round the point at right angles to k, in Rashba's pattern. Their component along any one axis makes up at most 56% of their squared length, with each direction of k weighted by its splitting squared. Rashba's pattern makes up 100% of the spins' squared length, with the same weights."]}, "run_times": {"this_property": ["r²SCAN single point, 2 runs (6 atoms): 10 s (48 k-points) and 22 s (168 k-points) on 4 vCPUs (Intel Xeon).", "r²SCAN single point with band energies, 2 runs (6 atoms, 48 k-points): 21 s (bands at 44 k-points) and 30 s (bands at 94 k-points) on 4 vCPUs (Intel Xeon).", "r²SCAN+SOC single point with band energies (6 atoms, 48 k-points, with a search for the band edges over many further k-points): 66 s on 16 vCPUs (Intel Xeon).", "Together these used 23 vCPU-minutes."]}}